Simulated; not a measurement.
{"formula": "NiF2", "space_group": "P4_2/mnm", "property": "the bulk modulus, at the volume where the RPA's energy is least", "method": {"name": "the RPA on the bulk modulus, starting from the crystal as relaxed in r²SCAN+U (U = 2.4 eV on Ni)", "program": "VASP 6.6.1; our DFT code", "by_quantity": ["bulk modulus: RPA"], "in_general": "Exact exchange plus correlation in the random-phase approximation (RPA), on r²SCAN's orbitals, at five volumes, without vibrations. The ground state's own method gives the curve's shape. Against measurements listed by Goldzak et al. (2022) and Levämäki et al. (2014), it missed on average by 2% for seven simple insulators, 4% for ten nonmagnetic transition metals and 7% for five soft metals. r²SCAN missed by 3, 8 and 6%. VASP gives the exchange and correlation energies, or our DFT code for a soft metal, and in a check the other repeats them. Our own scripts choose the cells, combine and extrapolate the runs, and fit the curve.", "caveats": ["The error is judged from the energies' scatter and their changes with the settings, and from the error of the volume, on which a modulus depends steeply. It leaves out the RPA's own error."]}, "notes": ["VASP calculated the energy by the RPA, with exact exchange, on r²SCAN's orbitals, at 9.12, 10.07, 11.13, 12.31 and 13.60 Å³ per atom. The cell's shape changes as it does under a slight pressure in r²SCAN+U. At each volume, r²SCAN+U relaxed the atoms.", "The error is judged from the energies' scatter and their changes with the settings, and from the error of the volume, on which a modulus depends steeply. It leaves out the RPA's own error. The calculations went as far as 80 k-points."], "values": {"bulk_modulus_by_the_RPA_in_GPa": 119}, "structure": {"cell": {"a": 4.663, "c": 3.072}, "sites": [["Ni", "2a", 0, 0, 0], ["F", "4f", 0.303, 0.303, 0]], "relaxed_in": "r²SCAN+U (U = 2.4 eV on Ni)", "starting_structure": "a measured one from the Crystallography Open Database"}, "notes_on_the_results": {"notes": ["Bulk modulus by the RPA: 119 ± 16 GPa, at zero pressure and without vibrations. That is at 11.19 Å³ per atom, where its energy is least.", "From the same cells r²SCAN+U gives 125 GPa, at its own 11.13 Å³ per atom. The two methods' own moduli differ by no more than the error, so this doesn't settle which is the larger.", "At those volumes the RPA's energy lies 210, 53, 0, 27 and 128 meV per atom above the lowest of them, and r²SCAN+U's figures are 208, 48, 0, 39 and 139.", "It was run with spin, in the magnetic order that it was relaxed in. r²SCAN's orbitals give it up to 1.7 μB on an atom at the smallest volume, and 1.8 at the largest.", "r²SCAN+U's curve is scaled and tilted to fit the RPA's energies, which scatter about it by 5.4 meV per atom. The symmetry is kept, so nothing here tests whether the crystal is stable."], "on_the_method": {"uncertainty_of_the_calculation": {"bulk modulus": "15 GPa"}}}, "run_times": {"this_calculation": ["Our DFT code, r²SCAN+U relaxation in a fixed cell, 7 runs (6 atoms, 512 k-points, spin-polarised): from 15 s (1 step) to 53 s (3 steps) on 16 vCPUs (Intel Xeon), summing to 4.0 min."]}}